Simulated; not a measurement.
{"material": "amorphous Al₅₁Mg₂₉Y₂₀ oxynitride with 11% N", "nominal_atomic_percent": {"Al": 22.33, "Mg": 12.7, "N": 6.18, "O": 50.04, "Y": 8.76}, "how_its_cells_were_made": "The learned potential PET-MAD-S 1.6 cooled 6 melts of about 98 atoms (starting temperature 3300 to 4200 K) at 74 to 92 K/ps, with its pressure corrected to DFT's, to 45% of their starting temperature, and then to 300 K in a few ps. VASP, in r²SCAN+rVV10 without spin, then relaxed each glass's atoms and volume at 0 K. Springs kept the hot anions from pairing. So fast a quench leaves more disorder than a real glass has, and the composition may really crystallise or unmix.", "cell": "Number 5 of 6. One cell's values scatter about the glass's.", "atoms_in_the_cell": {"Al": 21, "Mg": 12, "N": 6, "O": 48, "Y": 9}, "structure": {"method": "A learned potential's quench, last relaxed in r²SCAN+rVV10 by our DFT code.", "cubic_cell_side_angstrom": 10.427, "positions_angstrom": {"Al": [[7.74, 9.86, 6.39], [8.34, 1.33, 9.73], [3.08, 8.62, 8.7], [0.76, 5.0, 5.32], [9.35, 3.74, 3.62], [9.15, 7.01, 0.32], [7.8, 7.37, 7.89], [0.19, 9.12, 5.31], [5.82, 9.63, 8.83], [4.31, 1.78, 4.05], [2.91, 3.45, 6.15], [7.51, 2.23, 5.32], [5.67, 2.28, 9.95], [9.08, 9.44, 2.69], [8.77, 6.83, 4.83], [6.18, 6.56, 10.0], [3.69, 1.12, 1.37], [2.87, 6.7, 5.84], [6.1, 10.25, 3.51], [10.42, 0.01, 8.0], [1.71, 10.35, 3.14]], "Mg": [[5.79, 7.93, 4.57], [2.42, 4.2, 3.34], [6.97, 7.03, 2.34], [5.34, 1.53, 7.17], [0.89, 7.24, 3.12], [4.56, 4.35, 1.36], [0.97, 4.93, 0.84], [0.49, 1.71, 5.48], [6.69, 9.65, 1.02], [7.04, 1.99, 2.19], [7.15, 4.04, 7.82], [0.18, 1.86, 1.24]], "N": [[1.34, 0.02, 4.88], [4.14, 10.09, 8.1], [9.69, 8.22, 3.98], [9.52, 9.59, 6.71], [1.49, 3.4, 5.03], [6.6, 0.67, 9.67]], "O": [[0.14, 0.02, 2.18], [4.27, 3.43, 3.29], [8.66, 1.93, 0.94], [8.46, 8.42, 1.34], [0.28, 7.01, 1.21], [5.32, 0.71, 1.89], [8.48, 2.99, 8.91], [8.8, 6.84, 6.58], [1.9, 6.02, 4.39], [4.52, 0.0, 4.34], [6.87, 8.84, 7.6], [2.36, 0.37, 0.49], [4.07, 7.78, 5.25], [5.75, 8.58, 2.62], [5.33, 5.88, 2.47], [9.92, 5.3, 9.91], [5.47, 3.13, 8.38], [6.25, 1.86, 4.1], [6.94, 9.42, 4.92], [9.02, 7.7, 9.13], [2.8, 1.35, 2.87], [3.99, 2.37, 0.13], [9.67, 5.29, 4.46], [6.7, 6.02, 8.37], [1.06, 2.94, 10.21], [2.85, 8.06, 10.31], [5.88, 8.31, 10.08], [9.77, 0.29, 9.6], [0.7, 1.57, 7.54], [2.68, 5.26, 1.7], [1.37, 9.33, 8.53], [3.03, 7.07, 7.75], [3.81, 5.04, 6.05], [7.15, 6.56, 4.27], [1.44, 7.97, 5.97], [6.31, 3.35, 0.74], [2.62, 3.5, 7.93], [7.06, 3.8, 5.93], [0.7, 5.34, 7.02], [7.69, 0.1, 2.65], [3.97, 2.07, 5.84], [7.75, 3.9, 2.91], [7.2, 1.1, 6.64], [2.17, 8.7, 2.54], [9.17, 2.34, 4.71], [10.4, 3.73, 2.2], [7.55, 6.16, 0.63], [4.69, 5.74, 10.27]], "Y": [[3.23, 9.71, 5.85], [8.41, 4.06, 0.69], [0.33, 7.32, 7.75], [4.08, 5.08, 8.3], [5.97, 4.59, 4.16], [0.17, 3.68, 8.41], [2.47, 1.55, 9.07], [3.8, 7.29, 1.69], [0.99, 9.11, 0.46]]}}, "density": {"method": "The volume that VASP's r²SCAN+rVV10 gave after the learned potential's quench.", "known_error": "It was 4% from the measured density (root mean square) in 45 oxide glasses and dense films.", "g_per_cm3": 3.68}, "thermal_conductivity": {"method": "Calculated by the harmonic theory of Allen and Feldman, in r²SCAN+rVV10 without spin, by our plane-wave PAW DFT code. That relaxed the cell's atoms again at its volume, to 0.003 eV/Å, and found its force constants by perturbation theory, at 500 eV and Γ. They were interpolated to 4×4×4 wavevectors, with the long-ranged forces of the Born charges. A mode's diffusivity sums its couplings to the others by the heat flux, and we gave that sum's delta function a Gaussian's standard deviation of 1.4 meV, which is four spacings of the lower half of the modes. The modes have Bose–Einstein statistics, and the structure is frozen at every temperature. Anharmonicity, the long free paths of sound waves, any electrons' heat and a film's interfaces are left out.", "known_error": "It usually reads low, and it failed its check on films. For about 55 bulk oxide glasses at room temperature, it gave a median 0.8 of the measured value, and 0.65 to 1.1 for eight in ten. About a quarter of those were measured as diffusivities, which we multiplied by our own heat capacities. For 19 oxide and nitride films the median was 0.8 too, but that range was 0.5 to 1.6, and it predicted the changes between one laboratory's films no better than assuming none. In–Zn and In–Ga–Zn oxides read 0.45 to 0.75, and no oxide of Hf or Zr could be checked. Other temperatures are nearly unchecked, and the cold values can be much lower still, as Si₃N₄'s was at 100 K.", "at_300_k_w_per_m_k": 1.16, "along_x_y_and_z_at_300_k_w_per_m_k": [1.19, 1.13, 1.17], "by_temperature_w_per_m_k": {"100 K": 0.477, "150 K": 0.738, "200 K": 0.93, "250 K": 1.07, "300 K": 1.16, "400 K": 1.28, "500 K": 1.35, "600 K": 1.39}}, "dielectric_response": {"method": "Perturbation theory in r²SCAN+rVV10 by our DFT code, on a shifted 2×2×2 mesh, with the ions' part from the harmonic modes at Γ. One soft mode can dominate that part in a cell.", "known_error": "These weren't themselves checked against measurements. In 356 oxide cells both constants were a median 2% above those of a method in VASP, whose static constant erred by about 25% against measured oxides. That one was 1.6 to 1.8 times too high for five of nine films with much La or Zr, and only 0.4 to 0.6 of the four highest measured constants, those of Nb₂O₅, SrTa₂O₆, LaLuO₃ and a bismuth borate.", "electronic_dielectric_constant": 3.3, "static_dielectric_constant": 12.1, "mean_born_charges_e": {"Al": 2.62, "Mg": 2.02, "N": -2.26, "O": -2.05, "Y": 3.62}}, "run_times": ["r²SCAN+rVV10 relaxation, perturbation theory with a field and Allen–Feldman sums in our DFT code (96 atoms): 392 s on 16 vCPUs (AMD EPYC)."]}